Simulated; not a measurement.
{"formula": "KTlNiCl6", "space_group": "P-31c", "property": "band gap", "method": {"name": "HSE06, without phonons or spin–orbit coupling, but for the values that name the coupling", "program": "dft", "known_error": "In our tests on 44 magnetic insulators of 3d metals, HSE06 missed the measured gap, mostly an edge of absorption, by 0.7 eV on average, and was usually too wide."}, "notes": ["Excitations within a partly filled d shell can absorb light far below this gap.", "That is with the moments along c, and is only an estimate, since a magnet's band edges may be other states in the two methods.", "The remaining notes are on the crystal's structure and ground state.", "r²SCAN+U+rVV10 can choose the wrong magnetic order, or give one to a crystal that really has none."], "caution": "The crystal's structure or ground state is in some doubt; see the notes after the results.", "values": {"band_gap_eV": 3.53, "gap_type": "direct", "valence_top_at": "Γ", "conduction_bottom_at": "Γ", "least_direct_gap_eV": 3.53, "band_gap_with_spin_orbit_eV": 3.53, "sizes_of_the_largest_moments_within_atomic_spheres_μB": {"Ni": 1.7}}, "structure": {"cell": {"a": 6.488, "c": 13.462}, "sites": [["K", "2b", 0, 0, 0], ["Tl", "2c", "1/3", "2/3", 0.25], ["Ni", "2d", "2/3", "1/3", 0.25], ["Cl", "12i", 0.0219, 0.3779, 0.6441]], "relaxed_in": "r²SCAN+U+rVV10 (U = 2.4 eV on Ni)", "starting_structure": "a calculated one from the Alexandria database"}, "ground_state": {"method": "r²SCAN+U+rVV10", "program": "dft", "energy_above_hull_meV_per_atom": 15, "band_gap_eV": 2.72, "band_gap_with_spin_orbit_eV": 2.72, "magnetic_order": "ferromagnetic", "kind_of_order_is_decided_in_this_method": false}, "notes_on_the_results": {"notes": ["Both edges belong to the majority spin.", "Spin–orbit coupling doesn't change the gap in r²SCAN+U+rVV10 on this structure, and so is taken not to change HSE06's.", "The remaining notes are on the crystal's structure and ground state.", "The magnetic order is undecided, since the lowest states are too close to rank with confidence."]}, "run_times": {"this_property": ["HSE06 single point with band energies (18 atoms, 32 k-points, bands at 3 k-points, spin-polarised): 2.4 min on 16 vCPUs (Intel Xeon)."]}}